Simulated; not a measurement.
{"formula": "Ca3Co3(AsO4)4", "space_group": "P2_1/c", "property": "effective masses", "method": {"name": "r²SCAN+U without spin–orbit coupling or phonons, as the bare bands' conductivity masses, averaged over each edge's carriers at 300 K", "program": "The DFT code and BoltzTraP2 26.3.1"}, "notes": ["A carrier's mass is the harmonic mean over directions.", "The distance to the next band is the least at one k-point, among the states within 0.1 eV of the edge.", "The moments are held in their order, which a real crystal may have lost at 300 K. Another order, even of nearly the same energy, can halve or double a heavy mass.", "Values are capped at 50 mₑ. A heavier mass is only rough, and the interpolation's noise can make it far too light.", "These masses can depend strongly on the U, and with the same U two codes differed by a quarter in one of our tests. Real carriers in such a crystal may hop as small polarons, which are left out.", "The remaining notes are on the crystal's structure and ground state.", "In our tests on oxides, the gap in r²SCAN with a U missed measured ones by 0.5 eV on average, and was about as often too wide as too narrow.", "r²SCAN+U can choose the wrong magnetic order, or give one to a crystal that really has none."], "caution": "Some of these results are doubtful; see the notes after them.", "values": {"electron_mass_mₑ": 3.8, "electron_masses_by_direction_mₑ": {"along b": 3.2, "at 6° from the normal to the bc plane": 3.3, "at 6° from c": 5.4}, "electron_density_of_states_mass_mₑ": 2.0, "effective_density_of_conduction_states_at_300_K_per_cm3": 7e+19, "distance_to_the_next_conduction_band_of_its_spin_eV": 0.0, "hole_mass_mₑ": "over 50", "hole_masses_by_direction_mₑ": {"along b": 25, "at 4° from a": "over 50", "at 4° from the normal to the ab plane": "over 50"}, "hole_density_of_states_mass_mₑ": 14, "effective_density_of_valence_states_at_300_K_per_cm3": 1.3e+21, "distance_to_the_next_valence_band_of_its_spin_eV": 0.0}, "structure": {"cell": {"a": 9.024, "b": 5.066, "c": 17.143, "beta": 116.88}, "sites": [["Ca", "2a", 0, 0, 0], ["Ca", "4e", 0.3135, 0.0379, 0.2699], ["Co", "2d", 0.5, 0, 0.5], ["Co", "4e", 0.1966, 0.5216, 0.3745], ["As", "4e", 0.038, 0.5166, 0.1548], ["As", "4e", 0.4352, 0.5128, 0.5957], ["O", "4e", 0.0289, 0.6478, 0.6417], ["O", "4e", 0.0998, 0.1385, 0.5897], ["O", "4e", 0.149, 0.584, 0.8539], ["O", "4e", 0.1876, 0.0452, 0.7584], ["O", "4e", 0.2548, 0.5635, 0.5068], ["O", "4e", 0.417, 0.1972, 0.9178], ["O", "4e", 0.4365, 0.6224, 0.6876], ["O", "4e", 0.4937, 0.6988, 0.8964]], "relaxed_in": "r²SCAN+U (U = 2.3 eV on Co)", "starting_structure": "a calculated one from the Materials Project"}, "ground_state": {"method": "r²SCAN+U", "program": "dft", "energy_above_hull_meV_per_atom": 13, "magnetic_order": "antiferromagnetic"}, "notes_on_the_results": {"notes": ["Holes: 24.9 mₑ along b, 99 at 4° from a and 320 at 4° from the normal to the ab plane, with a harmonic mean of 56. Their density-of-states mass, with all bands and valleys, is 13.9 mₑ. At the edge's own wavevector, the next band of its spin lies 0.01 eV lower. Among the states within 0.1 eV of the edge, that vertical distance falls to zero.", "The magnetic cell is twice as large as the crystal's primitive cell. That folds the bands, so the next band can be the same one, brought from another wavevector."], "on_the_method": {"known_error": "We have no test on magnets or on bands as narrow as its electrons' and holes', whose masses depend strongly on the functional and the U, and whose real carriers often hop as small polarons."}}, "run_times": {"this_property": ["r²SCAN+U single point with band energies, 9 runs (104 atoms, 36 k-points, spin-polarised): from 6.3 min (bands at 19 k-points) to 23 min (bands at 108 k-points) on 16 vCPUs (AMD EPYC), summing to 2.4 h.", "BoltzTraP2, band interpolation and Boltzmann transport (104 atoms, 32 bands, 62 irreducible k-points): 4 s on 4 vCPUs (AMD EPYC).", "Together these used 38 vCPU-hours."]}}